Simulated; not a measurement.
{"title": "the first reaction of F₂ near the Ge–Ge back bond of (*Ge)(*GeH)₂GeF, on Ge(110), with one H on each top Ge atom", "sort": "an etchant's first reaction at a bond", "process": "chemical etching, by neutral molecules or atoms in a vacuum, with no ions, light or solvent", "equation": "the surface + F₂(g) → 2 F (together on the site's own Ge49), with the surface's Ge45–Ge49 (the named bond) and Ge49–F84 parted, and Ge45–F84 formed", "notation": "A star marks an atom that is bound to the rest of the solid, a dot a dangling bond, and (g) one molecule or atom in the gas.", "surface": "Ge(110), with one H on each top Ge atom. On the reacting Ge atom, F took the place of H.", "molecules": ["F₂, fluorine"], "method": {"slab": "The slab was cut from the bulk crystal, with 5 atomic layers and an H-capped back. The lowest layer and its H are held. For this record DFT relaxed all but the 24 held atoms of the slab's 84 (Ge₆₀H₂₃F), in a periodic cell of 12.00 by 11.31 Å at 90° (1.36 nm²) that is 27.5 Å high. The cell's sides and the held atoms' places were set beforehand, with our DFT code, another plane-wave PAW code.", "dft": "Plane-wave PAW DFT in VASP 6.6.1, with a cutoff of 500 eV, a 2×2 mesh of k-points shifted from Γ by 0.5 and 0.5 of a step, Gaussian smearing of 0.01 eV and a dipole correction. Each gas is one molecule in a box, at the same cutoff. The PAW datasets are VASP's F_GW_new, Ge_GW, Ge_d and H_GW, whose projectors are applied in real space on slabs. Of an element's two, the one with the d shell as valence is for its atoms in the bonds that the search named, those that leave, those bound to N, O or F before the step, and a gas's. Structures were converged on r²SCAN+rVV10's own forces, to 0.045 eV/Å unless a doubt says otherwise, by our optimiser, in which a learned potential only chooses the next point. Each energy is then a single point from a fresh start, with its total moment held at a whole number. Where a closed shell on a slab had orbitals that polarise easily, or a narrow gap, a start with opposed moments was tried too, and a triplet if that won, if the gap was narrow or, in r²SCAN+rVV10, if one atom had filled and empty levels close together. A molecule with a small gap was tried at other total moments. Other methods began from r²SCAN+rVV10's moments, and on a slab kept an open shell's total. The lowest state is given, and that search can miss a lower one. The values in HSE06-D3(BJ), rev-vdW-DF2 and RPBE are such single points on r²SCAN+rVV10's structures, and not those methods' own minima or saddles. RPBE has no dispersion term, so can put a state that dispersion binds, as it does a large adsorbed molecule, far too high. Short launches in RPBE start each run, seed its spins, and print the charges of r²SCAN+rVV10's orbitals, which they then hold still. Their energies and forces, of which VASP can warn, aren't used. HSE06's exact exchange is on VASP's coarser grid (PRECFOCK = Fast), which by an estimate puts about 1% of such cases off by 0.02 to 0.05 eV, or over 10% of a small value.", "search": "Paths were searched with the potential PET-MAD (PET-MAD-S 1.6, learned from r²SCAN without spin), with D3(BJ) added. From 3 choices of reacting atoms it relaxed 80 poses with the bonds half made, tried to climb from 16 of them to saddles, and drove the bonds from 10 other starts, and found 10 paths, repeats included. The choices were of these sorts: end on; side on. One of the lowest paths was then tried in DFT. A lower path, or another reaction altogether, may exist. Any barrier between the gas and the path's start wasn't searched for in DFT. Beside those counts, a second search from 32 new starts, with another learned potential, offered DFT no further path. Paths that begin after some other reaction were refused.", "clusters": "A value “on a cluster” is the slab's in HSE06-D3(BJ), plus the named method's less HSE06-D3(BJ)'s on H15F3Ge7, which is cut from each structure around the reacting atoms, with H on its 13 cut bonds. A gas is its own cluster. Those runs are PySCF's, all-electron and scalar-relativistic (X2C), with density fitting and no counterpoise correction. The functionals are in x2c-TZVPPall with added diffuse functions, and the VV10 and rVV10 terms are evaluated on densities that were converged without them. Whatever the cluster leaves out, such as most of a molecule's binding by dispersion, stays the hybrid's. As a test of the cut, the change from r²SCAN+rVV10 to HSE06-D3(BJ) in the reaction energy differs by 0.05 eV between cluster and slab, or 1% of that value. In six steps of deposition, ωB97M-V's values on a cluster lay a mean 0.07 eV (6%) from its values on the whole slab in our DFT code, mostly binding more, and 0.19 eV (25%) for one adsorption.", "zero_point_terms": "They are harmonic, from the vibrations of 9 atoms at and around the reacting bonds, with all the others held. DFT's are from central differences of 0.03 Å, which soften the turning of an X–H, so that a free H₂'s or HF's reads up to about 200i cm⁻¹. "}, "known_errors": ["Where 17 saddles from the same search were set against experiments, mostly for small molecules on silicon and metals, r²SCAN+rVV10's energy from the gas was off by 0.38 eV on average (70% of their mean size), and too low in 16. Against seven measured activation energies of eliminations from silanes, halodisilanes and germanes in the gas, r²SCAN+rVV10 with zero-point terms was off by 0.18 eV on average (8%), and missed our mark on the changes between like reactions (0.28 eV off, or about 100% of their mean size). On those molecules ωB97M-V (7%) and CCSD(T) (5%) met our marks. The highest step of one atom's removal didn't predict the measured activation energies of eight whole etches of Si and SiO₂, and missed our mark. Three of those, all by halogens or their atoms, had a stage for which no path to a stable product was found, and the other five were off by 0.8 eV on average (about 80%). These checks, and any counts of repeated searches, are from calculations in our DFT code, another code. The quickest 26 of 28 steps that were searched afresh in both codes had the same sort of outcome, though in one a search found only a part of the path. Their r²SCAN+rVV10 barriers and other energies differed by a mean 0.018 eV (under 2%), and by at most 0.05 eV but for two reaction energies (0.13 and 0.28 eV), whose searches probably found different products. The other 2 weren't compared.", "In a random 44 steps with a whole barrier, a harder search from another seed moved that by a mean 0.04 eV (3%), and lowered no highest saddle by over 0.05 eV, but in two it found only a barrier 0.3 or 0.5 eV (5 or 48%) higher. Of eight with a partial or stray path, it lowered one by 1.05 eV (75% of those barriers' mean). Of 11 with no barrier, it gave a saddle in one. ", "Energies are electronic ones, extrapolated to no smearing, with no zero-point, thermal or entropy terms and no spin–orbit coupling. They hold for this slab and coverage, and the slab's size wasn't varied for this case.", "Only this bond was searched, so the etchant may react more easily at another. "], "doubts": ["Some of these results are doubtful; see the notes after them."], "reacting_bonds": {"mechanism_searched": "A search for the cleavage of just this bond found no path from the whole etchant and surface. So this one asked only for one F–F bond's parting beside it, and the equation tells what followed.", "how_the_search_began": "end on", "bonds_to_break": ["F85–F86"], "pairs_that_the_search_drew_together": ["Ge49–F85"]}, "outcome": "No barrier was found along this path. DFT followed it downhill to the reacted state. It starts 0.16 eV below the reactants apart, with the gas's nearest atom 2.4 Å from one of the surface's. That took a rough scan of the bonds' lengths out of a shallow minimum, which rose by no more than 0.02 eV.", "values": [{"quantity": "barrier from the path's start to its end", "definition": "No saddle was found, in r²SCAN+rVV10. The other methods didn't test that.", "eV": {"r²SCAN+rVV10": 0.0}}, {"quantity": "adsorption energy", "definition": "The energy of the path's start less that of the reactants apart. It's negative where the gas binds, before it reacts. Only places near the reacting sites were searched.", "eV": {"r²SCAN+rVV10": -0.16, "HSE06-D3(BJ)": -0.01, "rev-vdW-DF2": -0.18, "RPBE": -0.01, "ωB97M-V on a cluster": -0.04}, "agreement": "The slab's 3 methods with dispersion agree on the sign, and span 0.17 eV, or 106% of r²SCAN+rVV10's value.", "zero_point_term_to_add_eV": {"r²SCAN+rVV10": -0.01}}, {"quantity": "reaction energy", "definition": "The energy of the path's end less that of the reactants apart. It's negative where the step releases energy. The product is the minimum in which this path ends, and may not be the lowest.", "eV": {"r²SCAN+rVV10": -6.17, "HSE06-D3(BJ)": -5.93, "rev-vdW-DF2": -5.9, "RPBE": -5.55, "ωB97M-V on a cluster": -6.19}, "agreement": "The slab's 3 methods with dispersion agree on the sign, and span 0.27 eV, or 4% of r²SCAN+rVV10's value. RPBE, without dispersion, has the same sign as r²SCAN+rVV10.", "zero_point_term_to_add_eV": {"r²SCAN+rVV10": 0.05}}], "notes": ["HSE06-D3(BJ)'s values, and any that build on them, are less sure for the path's start, where r²SCAN+rVV10's gap is under 0.3 eV, since exact exchange on so few k-points can open a false gap."], "states": {"about": "All of these are r²SCAN+rVV10's, unless a key names another method. An atom's number is its place in the cell, and a bonded neighbour is any atom within about 1.3 times the sum of the covalent radii, which at a saddle can be a mere contact. Energies count from the surface before the step, with any arriving gas far away. Stiff vibrations are the harmonic ones above 1300 cm⁻¹, of the atoms around the reacting bonds alone. A slab's gap and edges are those of the whole thin slab at its k-points, surface states and underside included, so they aren't the material's own. Those points omit Γ, so they can overstate even the slab's gap, and serve only to compare states. Where a molecule has no bound empty level, its LUMO is a state of its box. The dipole is the whole cell's, and is positive where its positive end is on top. Bader's charges are left out where their basins were doubtful, and on a slab with covalent bonds between like atoms, where their signs can mislead. Hirshfeld's are on another scale, and are usually several times smaller. ", "in_order": [{"state": "the surface before the step", "is": "a minimum", "stiff_vibrations_per_cm": [2070, 2075], "bonded_neighbours_Å": {"Ge49": "F84 1.78, Ge45 2.43, Ge57 2.44, Ge55 2.44"}, "hirshfeld_charges_e": {"Ge49": 0.18}, "gap_eV": {"r²SCAN+rVV10": 2.13, "HSE06-D3(BJ)": 2.48}, "band_edges_from_the_vacuum_eV": {"r²SCAN+rVV10": {"highest_filled": -5.18, "lowest_empty": -3.05}, "HSE06-D3(BJ)": {"highest_filled": -5.36, "lowest_empty": -2.88}}, "dipole_e_Å": -0.17}, {"state": "the arriving gas", "is": "a molecule of F₂", "lengths_Å": {"F85–F86": 1.4}, "bonded_neighbours_Å": {"F85": "F86 1.40", "F86": "F85 1.40"}, "hirshfeld_charges_e": {"F85": 0.0, "F86": 0.0}, "homo_lumo_gap_eV": {"r²SCAN+rVV10": 4.66, "HSE06-D3(BJ)": 7.13}}, {"state": "the path's start", "is": "a minimum", "energy_eV": -0.16, "lengths_Å": {"F85–F86": 1.43, "Ge49–F85": 3.08}, "stiff_vibrations_per_cm": [2078, 2081], "bonded_neighbours_Å": {"Ge49": "F84 1.79, Ge45 2.43, Ge55 2.44, Ge57 2.44", "F85": "F86 1.43", "F86": "F85 1.43"}, "hirshfeld_charges_e": {"Ge49": 0.17, "F85": 0.01, "F86": -0.03}, "gap_eV": {"r²SCAN+rVV10": 0.11, "HSE06-D3(BJ)": 0.97}, "dipole_e_Å": -0.29}, {"state": "the path's end", "is": "a minimum", "energy_eV": -6.17, "lengths_Å": {"F85–F86": 2.67, "Ge49–F85": 1.75}, "stiff_vibrations_per_cm": [2071, 2073], "bonded_neighbours_Å": {"Ge49": "F85 1.75, F86 1.76, Ge55 2.45, Ge57 2.45", "F85": "Ge49 1.75", "F86": "Ge49 1.76"}, "hirshfeld_charges_e": {"Ge49": 0.36, "F85": -0.25, "F86": -0.26}, "gap_eV": {"r²SCAN+rVV10": 2.1, "HSE06-D3(BJ)": 2.45}, "dipole_e_Å": -0.55, "other_bonds_since_the_reactants": "Ge45–F84 and Ge49–F86 formed, and Ge45–Ge49 and Ge49–F84 parted"}]}, "structures": {"about": "Positions in Å of the reacting groups and the atoms that hold them, with the vacuum along +z. The minima and saddles are r²SCAN+rVV10's. The slab is periodic in its plane, so two bonded atoms may be printed a cell apart.", "the path's start": "Ge45 6.00 -0.02 13.19; Ge49 6.00 1.46 15.12; Ge55 3.98 2.82 15.24; Ge57 8.02 2.82 15.23; F84 6.01 0.31 16.49; F85 6.01 1.99 18.16; F86 6.00 3.11 19.06", "the path's end": "Ge45 6.00 -0.14 13.02; Ge49 6.00 2.49 16.42; Ge55 3.84 3.06 15.40; Ge57 8.16 3.06 15.40; F84 6.00 1.01 14.41; F85 6.00 0.89 17.11; F86 6.00 3.45 17.90"}, "notes_on_the_results": {"doubts": ["By the path's end, Ge45–Ge49 and Ge49–F84 parted too. The search didn't ask for that, and the energies include it."]}, "run_times": ["search for the step's paths with the learned potential PET-MAD and D3(BJ), 2 runs (86 atoms): 591 to 5,023 s each on 16 vCPUs (AMD EPYC).", "starts for a second search with the learned potential PET-MAD and D3(BJ), 2 runs (86 atoms): 126 to 430 s each on 8 vCPUs (AMD EPYC, Intel Xeon).", "searches for saddles and their ends with a learned potential, and not DFT, 2 runs (86 atoms): 126 to 409 s each on one shared H100.", "search for the lowest product with the learned potential PET-MAD and D3(BJ) (86 atoms): 180 s on 16 vCPUs (Intel Xeon).", "single points of a molecule or a capped cluster in HSE06-D3(BJ), ωB97M-V, r²SCAN+rVV10, in a triple-zeta basis, in PySCF, 3 runs (23 to 25 atoms): 233 to 377 s each on 16 vCPUs (AMD EPYC, Intel Xeon).", "single points of a molecule or a capped cluster in HSE06-D3(BJ), ωB97M-V, r²SCAN+rVV10, in a triple-zeta basis, in PySCF (2 atoms): 13 s on 8 vCPUs (AMD EPYC).", "search for open lines to the bond with the learned potential PET-MAD and D3(BJ) (86 atoms): 394 s on 16 vCPUs (AMD EPYC).", "search for an intact product with the learned potential PET-MAD and D3(BJ) (86 atoms): 296 s on 16 vCPUs (AMD EPYC)."]}